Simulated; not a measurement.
{"formula": "Fe", "space_group": "Im-3m", "property": "core-level shift in X-ray photoemission", "of": {"line": "Fe 2p", "reference": "LaFePO, in space group 129"}, "method": {"name": "r²SCAN without spin–orbit coupling, with a core electron lifted to the Fermi level on one atom in a supercell of 32 atoms, and the valence electrons relaxed (ΔSCF). Our own script subtracts the reference crystal's result", "program": "VASP 6.6.1", "known_error": "Our only tests on magnets were ten lines of Fe, Co, Ni, NiO, Co₃Sn₂S₂, CuBi₂O₄ and VN (to which r²SCAN gives moments), of which divalent Cu's lay 1.5 eV below the measured one, and the others from 0.7 below to 0.4 above, while in ionic oxides without moments most lines were about 1 eV too high."}, "notes": ["A positive shift is a higher binding energy than the reference's. The initial-state part is from the level's depth in the ground state, and the screening part is positive where the hole is screened less well than in the reference. Satellites, vibrations and surfaces are left out.", "The level's depth is from the crystal's own cell, and the screening part from two runs of the supercell with the same settings, with the hole and without. There the hole's atom is a species of its own, and the others may have softer PAW files.", "The reference was calculated at its structure as relaxed in r²SCAN.", "The remaining notes are on the crystal's structure and ground state.", "r²SCAN can give a metal moments that are too large, or that the real one lacks, and can choose the wrong order."], "caution": "Some of these results are doubtful; see the notes after them.", "values": {"binding_energy_from_the_fermi_level_eV": 706.89, "binding_energy_shift_eV": 0.09, "initial_state_part_eV": -0.09, "screening_part_eV": 0.19, "counted_from": "the Fermi level", "reference_counted_from": "the Fermi level"}, "structure": {"cell": {"a": 2.866}, "sites": [["Fe", "2a", 0, 0, 0]], "relaxed_in": "r²SCAN", "starting_structure": "a measured one from the Crystallography Open Database"}, "measured": ["The measured binding energy of the core level of its Fe atoms is 706.8 eV, for the 2p3/2 line, counted from the Fermi level (quoted on the web site xdb.lbl.gov)."], "ground_state": {"method": "r²SCAN", "program": "our DFT code", "energy_above_hull_meV_per_atom": 0, "magnetic_order": "ferromagnetic"}, "notes_on_the_results": {"notes": ["The spins were started in the crystal's ferromagnetic order. The reference, LaFePO, is calculated with no moments allowed, so any shift includes what the moments themselves do. The calculated moment on Fe, if it is real, would split the line into a multiplet. That is left out, since the level is averaged over both spins, so a spectrum's tallest peak may lie elsewhere. The hole changes its atom's valence moment from 2.8 to 1.9 μB. A real line then has satellites, and this is the energy of its best screened part."]}, "run_times": {"this_property": ["VASP, r²SCAN ground state with its core levels, 2 runs: 45 s (1 atom, 16,384 k-points, spin-polarised) and 13 min (8 atoms, 648 k-points) on 16 vCPUs (AMD EPYC).", "VASP, r²SCAN ΔSCF core-level binding energy from a ground state and a core-hole run, 2 runs: 18 min (32 atoms, 4×4×4 k-mesh, spin-polarised) and 51 min (64 atoms, 3×3×3 k-mesh) on 16 vCPUs (Intel Xeon).", "Together these used 22 vCPU-hours.", "Its runs, timed or not, include those on its reference."]}}